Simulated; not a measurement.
{"formula": "Ag2As2Se5", "space_group": "C2/m", "property": "optical response and colour of a metal", "method": {"name": "r²SCAN+rVV10", "program": "dft", "known_error": "In our tests on 21 metals, its reflectance near 633 nm missed the measured one by 4 percentage points in the median, but by 19 to 28 in copper, TiN and AuAl₂, and in an earlier test by 38 in VN."}, "notes": ["The spectrum is that of independent particles, without local fields or spin–orbit coupling. The free electrons' damping isn't calculated, but taken as 0.1 eV. The transitions between bands are smeared by 0.1 eV, and their lifetimes, which would smooth peaks and dips, are left out.", "A reflectance is a flat surface's at normal incidence, and the colour is that of its mirror reflection in daylight. They and ε are means over polarisations. The film is free-standing and has that mean ε, and the sunlight is AM1.5G. The sphere is far smaller than the wavelength, and a value for a range is a mean over photon energy. The dip is the lowest clear local minimum from 390 to 750 nm, and its place is only rough.", "r²SCAN+rVV10 puts the filled d bands of Ag too high, so any transitions from them begin too low, in a true metal by some tenths of an eV. Local fields would change ε most for light polarised perpendicular to its layers.", "The lowest plasmon is taken as the first energy at which ε₁ rises through zero with an ε₂ under 2, or under 5 if that zero is sharp. The strongest peak of energy loss can lie far higher. Over 8 eV ε₁ often grazes zero, so the plasmon can be many eV wide, and another zero could have counted. Its energy hasn't been tested against measurement."], "structure": {"cell": {"a": 19.225, "b": 3.589, "c": 6.806, "beta": 102.89}, "sites": [["Ag", "4i", 0.4047, 0, 0.0417], ["As", "4i", 0.1025, 0, 0.5066], ["Se", "2a", 0, 0, 0], ["Se", "4i", 0.1745, 0, 0.8437], ["Se", "4i", 0.3319, 0, 0.6194]], "relaxed_in": "r²SCAN+rVV10", "starting_structure": "a calculated one from the Alexandria database"}, "values": {"unscreened_plasma_energy_of_free_electrons_eV": 1.95, "least_unscreened_plasma_energy_over_polarisations_eV": 0.78, "polarisation_of_plasmon_and_onset": "in the direction in which the crystal conducts best", "lowest_plasmon_eV": 17.42, "interband_onset_eV": null, "reflectance_percent": {"450 nm": 26, "550 nm": 31, "633 nm": 36, "650 nm": 36}, "permittivity_at_633_nm": {"ε1": 3.8, "ε2": 7.4}, "dip_in_reflectance": {"wavelength_nm": 470, "reflectance_percent": 25}, "interband_ε2": {"0.5 eV": 16, "0.75 eV": 11, "1 eV": 11, "1.25 eV": 8.7, "1.5 eV": 9.5, "2 eV": 7.0, "3 eV": 5.7, "5 eV": 7.2}, "colour_CIELAB": {"L*": 63, "a*": 4, "b*": 9, "C*": 10}, "sunlight_absorbed_by_an_opaque_piece_percent": 64, "daylight_through_a_10_nm_film_percent": 56, "width_of_hyperbolic_range_eV": 0.0, "absorption_of_a_small_sphere_in_water_um2_per_um3": {"400 to 700 nm": 15, "700 to 1350 nm": 6.9}, "mean_interband_ε2_from_800_to_2500_nm": 11}, "ground_state": {"method": "r²SCAN+rVV10", "program": "dft", "energy_above_hull_meV_per_atom": 96, "magnetic_order": "none"}, "notes_on_the_results": {"notes": ["The free electrons' plasma energy is 1.95 eV (3.0 along b, 1.3 at 10° from a and 0.8 nearly perpendicular to the ab plane). The plasmon is given for light polarised in the direction in which the crystal conducts best. That polarisation's ε₁ first rises through zero at 1.28 eV, but with an ε₂ of 9.0 that is too damped to count as a plasmon. The lowest zero that is sharp, or has little loss, is the plasmon at 17.42 eV.", "Up to 8 eV, the mean ε₂ of the transitions between bands has local peaks of 9.0 at 4.4 eV and 8.5 at 6.2 eV. For light polarised in the direction in which the crystal conducts best, the ε₂ of the transitions between bands is already over 1 at 0.3 eV, the lowest energy that is looked at, so no onset is given. A clear window, in which it stays under 1 just above the plasmon, is looked for only where the plasmon lies under 5 eV.", "At 633 nm, by axis, ε is −1.3 + 13i at 14° from a, 1.9 + 6.4i along b and 11 + 3.2i at 27° from c. Depending on the polarisation, the reflectance runs from 30 to 48%, a contrast of 18 points.", "Between 0.5 and 5 eV, a small sphere of it in water absorbs with its most prominent peak at 2.42 eV, where its cross-section for each volume is 19 μm² per μm³ and ε is 0.25 + 5.4i for the polarisation that absorbs most. By 5 eV that cross-section has risen further, to 43. The sphere's plasmon needs ε₁ near −3.5 and a small ε₂.", "From 6.10 eV to 7.16 eV, ε₁ is negative for one polarisation and positive for another, and that is the widest of several such stretches. But to count as hyperbolic it has to be larger in size than ε₂ in both, and no such range is 0.05 eV wide. Within that stretch it comes nearest at 6.40 eV, where ε is −2.5 + 7.8i along b and 2.3 + 7.3i at 38° from a."]}, "run_times": {"this_property": ["r²SCAN+rVV10 single point with independent-particle optics (9 atoms, 288 k-points, 139 bands, k·p interpolation between the k-points): 49 s on 16 vCPUs (AMD EPYC)."]}}